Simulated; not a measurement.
{"formula": "AuAsO4", "space_group": "I-4", "property": "dielectric response", "method": {"name": "r²SCAN perturbation theory, at 0 K", "program": "dft", "known_error": "In our tests against measurements, in r²SCAN, electronic permittivities under 5, in transition metals' compounds, were typically 10% off (4 crystals), and static ones under 20 were 4% off (85, mostly measured at room temperature)."}, "notes": ["The indices and the reflectance, at normal incidence, hold well below the gap and above the vibrations, and the polarisability is by Clausius and Mossotti's relation. A single permittivity is a mean over directions, and the single index and the reflectance follow from the mean electronic permittivity. The principal indices are listed lowest first, and the birefringence is their spread.", "Tensors have x along a and y in the plane of a and b, and a Born tensor is that of the atom at its site's listed position, with a row for each direction of the field.", "The listed frequencies are harmonic, at Γ and transverse, with each degenerate set given once. Stability away from Γ wasn't calculated.", "The static permittivity is for a cell that keeps its shape, so it leaves out any part from a piezoelectric strain.", "The values leave out spin–orbit coupling.", "The remaining notes are on the crystal's structure and ground state.", "In our tests on compounds of Rh, Ir, Pd, Pt or Au with oxygen or a halogen, the gap in r²SCAN was typically 30 to 50% narrower than HSE06's, which may itself be too wide."], "caution": "Some of these results are doubtful; see the notes after them.", "structure": {"cell": {"a": 6.035, "c": 4.471}, "sites": [["Au", "2a", 0, 0, 0], ["As", "2c", 0, 0.5, 0.25], ["O", "8g", 0.1175, 0.3081, 0.0198]], "relaxed_in": "r²SCAN", "starting_structure": "a calculated one from the Open Quantum Materials Database"}, "values": {"static_permittivity": 6.79, "electronic_permittivity": 4.63, "ionic_permittivity": 2.17, "refractive_index": 2.15, "principal_refractive_indices": [1.799, 2.307, 2.307], "birefringence": 0.508, "reflectance_below_the_gap": 0.133, "electronic_polarisability_Å3_per_formula_unit": 10.6, "static_permittivity_tensor": [[7.98, 0, 0], [0, 7.98, 0], [0, 0, 4.43]], "electronic_permittivity_tensor": [[5.32, 0, 0], [0, 5.32, 0], [0, 0, 3.24]], "born_charges_e": [{"site": "Au", "mean": 2.43, "tensor": [[3.3, -0.59, 0], [0.59, 3.3, 0], [0, 0, 0.69]]}, {"site": "As", "mean": 4.15, "tensor": [[4.55, 1.59, 0], [-1.59, 4.55, 0], [0, 0, 3.34]]}, {"site": "O", "mean": -1.65, "tensor": [[-0.97, -0.33, -0.05], [0.18, -2.95, -0.94], [0.1, -0.43, -1.01]]}], "infrared_active_frequencies_cm-1": [170, 218, 288, 302, 537, 538, 746, 822], "permittivity_that_each_adds": [0.02, 0.09, 0.28, 0.25, 0.45, 0.04, 0.95, 0.08], "other_optical_frequencies_cm-1": [236, 458, 808], "highest_polar_longitudinal_frequency_cm-1": 855}, "ground_state": {"method": "r²SCAN", "program": "dft", "energy_above_hull_meV_per_atom": 51, "magnetic_order": "none"}, "notes_on_the_results": {"notes": ["The k-mesh may be coarse for the vibrations. It wasn't refined further, since a small error in their forces would change the static permittivity by under 4%.", "Of the 2.17 that the ions add to the mean permittivity, 0.95 comes from the vibration at 746 cm⁻¹ (kinetic energy 85% O and 14% As), 0.45 from that at 537 cm⁻¹ (84% O) and 0.28 from that at 288 cm⁻¹ (44% As, 32% O and 24% Au). The polar vibrations' mean frequency, weighted by what each adds and taken over inverse squares, is 432 cm⁻¹. That leaves out those under 217 cm⁻¹, which together add only 0.02.", "The lowest optical vibration's kinetic energy is 41% Au, 35% As and 24% O, and the highest one's 87% O and 13% As.", "The remaining notes are on the crystal's structure and ground state.", "The crystal lies 51 meV per atom above another structure of this formula, one from the Materials Project in space group C2/c."]}, "run_times": {"this_property": ["r²SCAN DFPT Γ-point phonons, permittivity and Born charges with their ground state (6 atoms, 192 k-points, further k-points of its own for the field's response): 16 s on 16 vCPUs (Intel Xeon)."]}}